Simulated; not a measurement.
{"formula": "ZrPdCuAl", "space_group": "F-43m", "property": "orbital make-up of the electronic states", "method": {"name": "r²SCAN, with Löwdin's projections of the states", "program": "our DFT code", "known_error": "In our tests on 61 crystals, our DFT code and VASP agreed within 0.05 eV on a centre and 1 point on a share nine times in ten, but another choice of orbitals often changes a share by 10 to 60% of itself, and typically moves a centre by 0.1 eV, or by 0.3 for an early metal's d and 0.7 for a metal's p."}, "notes": ["Our DFT code projects the states on free atoms' orbitals, made orthogonal by Löwdin's method, and our own script averages over energy, so counts and shares are approximate.", "A shell's centre is the mean energy of the middle 80% of its filled states, over all its element's atoms, and its marks are the means around their 10% and 90% points. Its count includes its share of the bonds, so a formally empty shell has one too.", "Energies are from the Fermi level, and states are counted down to −12 eV, or −17 for Zr 4d and Al 3p. A shell may have gaps between its marks, so its centre is a mean and needn't be a level. Weight in a distant band can pull a mark far out, and the centre too.", "Densities of states are of both spins, and are converged to about 5%, except beside narrow peaks and in dips. Those at the Fermi level are averaged over about 0.1 eV, so beside a steep edge they take in its tail.", "The rest of the states lies in shells that aren't named, such as most elements' outer s, or in no orbital, as between the atoms. Most metals' empty p shells aren't projected on, so their neighbours' counts and shares take in part of that weight."], "values": {"filled_shells": {"Zr 4d": {"electrons_per_atom": 3.2, "centre_eV": -2.56, "lower_mark_eV": -5.5, "upper_mark_eV": -0.3}, "Pd 4d": {"electrons_per_atom": 9.2, "centre_eV": -3.84, "lower_mark_eV": -5.0, "upper_mark_eV": -2.2}, "Cu 3d": {"electrons_per_atom": 9.7, "centre_eV": -3.27, "lower_mark_eV": -4.2, "upper_mark_eV": -2.3}, "Al 3p": {"electrons_per_atom": 2.6, "centre_eV": -2.97, "lower_mark_eV": -5.7, "upper_mark_eV": -0.5}}, "states_at_the_fermi_level_per_eV_per_atom": 0.36, "mean_states_per_eV_per_atom_in_ranges_from_the_fermi_level": {"−1.5 to 0 eV": 0.6, "−0.3 to 0 eV": 0.57, "0 to 0.3 eV": 0.26, "0 to 1.5 eV": 0.3}, "shares_at_the_fermi_level_percent": {"Zr 4d": 49, "Al 3p": 20, "Pd 4d": 12, "Cu 3d": 10, "the rest": 9}, "states_at_the_fermi_level_per_eV_per_atom_of_its_element": {"Zr 4d": 0.72, "Pd 4d": 0.17, "Cu 3d": 0.15, "Al 3p": 0.29}}, "structure": {"cell": {"a": 6.324}, "sites": [["Zr", "4a", 0, 0, 0], ["Pd", "4c", 0.25, 0.25, 0.25], ["Cu", "4d", 0.75, 0.75, 0.75], ["Al", "4b", 0.5, 0.5, 0.5]], "relaxed_in": "r²SCAN", "starting_structure": "a calculated one from the Alexandria database"}, "ground_state": {"method": "r²SCAN", "program": "our DFT code", "energy_above_hull_meV_per_atom": 14, "magnetic_order": "none"}, "notes_on_the_results": {"notes": ["Within 1.5 eV of the Fermi level the density of states, per eV and atom and averaged over about 0.1 eV, is highest (0.68) at −0.25 eV. It stays above half of that from −1.78 to +0.03 eV, which reaches beyond those 1.5 eV. Within 1.5 eV of the Fermi level it is lowest (0.17) at +0.35 eV."]}, "run_times": {"this_property": ["Our DFT code, r²SCAN single point with density of states (4 atoms, 10×10×10 k-mesh, 18×18×18 k-mesh for the density of states): 16 s on 4 vCPUs (AMD EPYC)."]}}